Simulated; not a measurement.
{"formula": "C10H10O12Zn2", "space_group": "P2_1/c", "property": "effective masses", "method": {"name": "r²SCAN+rVV10 without spin–orbit coupling or phonons, as the bare bands' conductivity masses, averaged over each edge's carriers at 300 K", "program": "The DFT code and BoltzTraP2 26.3.1", "known_error": "We have no test on bands as narrow as its holes', whose masses depend strongly on the functional, and whose real carriers often hop as small polarons, while in our tests the electrons' masses of 12 semiconductors were 8% off HSE06's."}, "notes": ["A carrier's mass is the harmonic mean over directions.", "The distance to the next band is the least at one k-point, among the states within 0.1 eV of the edge.", "Coordinates of k are in the reciprocal axes of the conventional cell.", "The remaining notes are on the crystal's structure and ground state.", "The gap in r²SCAN+rVV10 is typically 20 to 30% too narrow, by our tests."], "structure": {"cell": {"a": 5.126, "b": 16.211, "c": 8.995, "beta": 116.25}, "sites": [["Zn", "4e", 0.0312, 0.1654, 0.3708], ["H", "4e", 0.0382, 0.0884, 0.6393], ["H", "4e", -0.0083, 0.6853, 0.8452], ["H", "4e", 0.3564, 0.0534, 0.5558], ["H", "4e", 0.3918, 0.6005, 0.6454], ["H", "4e", 0.4265, 0.6125, 0.9806], ["C", "4e", 0.0565, 0.0845, 0.026], ["C", "4e", 0.091, 0.1762, 0.0486], ["C", "4e", 0.2182, 0.5565, 0.5829], ["C", "4e", 0.2783, 0.0274, 0.1095], ["C", "4e", 0.4191, 0.554, 0.2775], ["O", "4e", 0.0621, 0.2156, 0.9216], ["O", "4e", 0.0715, 0.6374, 0.9189], ["O", "4e", 0.124, 0.2088, 0.1825], ["O", "4e", 0.2436, 0.503, 0.1789], ["O", "4e", 0.3722, 0.0913, 0.4743], ["O", "4e", 0.3557, 0.6285, 0.2891]], "relaxed_in": "r²SCAN+rVV10", "starting_structure": "a measured one from the Crystallography Open Database"}, "values": {"electron_mass_mₑ": 2.6, "electron_masses_by_direction_mₑ": {"at 7° from a": 1.3, "along b": 3.8, "at 7° from the normal to the ab plane": 8.5}, "electron_density_of_states_mass_mₑ": 2.6, "effective_density_of_conduction_states_at_300_K_per_cm3": 1.1e+20, "conduction_bottom_at": "zone-boundary point k = (0.5, 0, 0)", "distance_to_the_next_conduction_band_eV": 0.0, "hole_mass_mₑ": 4.4, "hole_masses_by_direction_mₑ": {"along b": 2.0, "at 4° from c": 7.2, "at 4° from the normal to the bc plane": 27}, "hole_density_of_states_mass_mₑ": 6.1, "effective_density_of_valence_states_at_300_K_per_cm3": 3.7e+20, "valence_top_at": "zone-boundary point k = (0.5, 0, 0)", "distance_to_the_next_valence_band_eV": 0.0}, "ground_state": {"method": "r²SCAN+rVV10", "program": "dft", "energy_above_hull_meV_per_atom": 109, "magnetic_order": "none"}, "run_times": {"this_property": ["r²SCAN+rVV10 single point with band energies, 7 runs (68 atoms, 18 k-points): from 11 s (bands at 2 k-points) to 1.9 min (bands at 320 k-points) on 16 vCPUs (AMD EPYC), summing to 8.2 min.", "BoltzTraP2, band interpolation and Boltzmann transport (68 atoms, 8 bands, 630 irreducible k-points): 11 s on 4 vCPUs (AMD EPYC).", "Together these used 2.2 vCPU-hours."]}}